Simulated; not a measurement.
{"formula": "GdCo2B2", "space_group": "I4/mmm", "property": "phonon-limited electrical resistivity", "method": {"name": "Harmonic phonons and their coupling to each spin's electrons by linear response in PBEsol, without spin–orbit coupling, and then the Boltzmann equation with the spins held in the ground state's order, whose result our own script scales to the converged plasma energies", "program": "dft", "known_error": "It leaves out magnons and disorder of the spins, and in our tests it gave 0.24 to 0.79 times the measured resistivities of seven magnets that are ordered at 300 K, and Fe's current a polarisation of 21%, against 77% measured in a film (arXiv:2412.20531), but no crystal in those tests has f electrons among its bands."}, "notes": ["The mesh of phonons stands for a supercell 14 Å wide.", "The resistivity that is given without an axis is the inverse of the conductivity's mean over directions, any mean free path is a mean too, and each plasma energy a root mean square.", "The current is shared between the spins by Ziman's formula, as if only phonons scattered, and no collision flipped a spin.", "Magnons and disorder of the spins are left out. They add to the resistivity and mix the two spins' currents, the more so the nearer the ordering temperature is, which isn't calculated here. PBEsol treats the f electrons of Gd as ordinary band electrons, which is wrong where they are nearly localised.", "A magnet's phonons are interpolated plainly, with no correction from the mesh for the Fermi surface, which can put λ a fifth or more off.", "These numbers are for spins that are held in order, which can itself make directions differ. If the real crystal orders only below 300 K, or not at all, then at 300 K its current isn't polarised, and any disordered moments may scatter more than the phonons do.", "It's in PBEsol since we don't run r²SCAN's linear response on magnets.", "The remaining notes are on the crystal's structure and ground state.", "r²SCAN can choose the wrong magnetic order in a metal."], "caution": "Some of these results are doubtful; see the notes after them.", "structure": {"cell": {"a": 3.54, "c": 9.572}, "sites": [["Gd", "2a", 0, 0, 0], ["Co", "4d", 0, 0.5, 0.25], ["B", "4e", 0, 0, 0.3421]], "relaxed_in": "r²SCAN", "starting_structure": "a calculated one from the Materials Project"}, "values": {"resistivity_300K_microohm_cm": 13, "resistivity_by_axis_300K_microohm_cm": {"a": 18, "c": 8.9}, "current_weighted_mean_free_path_300K_nm": 11, "currents_spin_polarisation_towards_the_majority_percent": 6, "largest_size_of_that_polarisation_along_any_direction_percent": 8, "carriers_by_spin": {"majority": {"plasma_energy_eV": 3.2, "states_at_fermi_level_per_eV_per_atom": 0.17, "electron_phonon_coupling_lambda": 0.25, "transport_electron_phonon_coupling": 0.26}, "minority": {"plasma_energy_eV": 2.7, "states_at_fermi_level_per_eV_per_atom": 0.16, "electron_phonon_coupling_lambda": 0.2, "transport_electron_phonon_coupling": 0.21}}}, "ground_state": {"method": "r²SCAN", "program": "dft", "energy_above_hull_meV_per_atom": 0, "magnetic_order": "ferromagnetic", "kind_of_order_is_decided_in_this_method": false}, "notes_on_the_results": {"notes": ["The values aren't for the structure given, but for the one to which it relaxes again in PBEsol, where its volume is 2.9% smaller. The moments within its atoms' spheres are 3% below the ground state's, and its net moment is 7.00 μB per formula unit, against the ground state's 7.05.", "Any mean free path isn't scaled to the converged plasma energies, and its convergence wasn't checked. With an eighth of the points on the mesh for the Fermi surface, the resistivity differs by up to 3%. For any spin that carries much of the current, the full mesh's density of states is within 3% of the converged one. The phonons' own mesh wasn't refined. At q = (0.5, 0, 0.5) in the reciprocal axes of the cell that is given, where a distortion would double the primitive cell, the phonons are merely interpolated, so an instability there could be missed.", "The remaining notes are on the crystal's structure and ground state.", "Learned potentials relaxed some other structures of this formula and put them higher, and DFT didn't calculate them, so one may still be lower.", "The magnetic order is undecided, since the lowest states are too close to rank with confidence."]}, "run_times": {"this_property": ["PBEsol single point, 2 runs (5 atoms, spin-polarised): 6 s (147 k-points) and 14 s (1,600 k-points) on 4 vCPUs (AMD EPYC).", "PBEsol relaxation (5 atoms, 800 k-points, spin-polarised, 6 steps): 17 s on 4 vCPUs (AMD EPYC).", "PBEsol DFPT electron–phonon coupling with its ground state and Boltzmann resistivity (5 atoms, 256 k-points, 32-point q-mesh, 6,912-point fine k- and q-mesh, spin-polarised): 13 min on 16 vCPUs (AMD EPYC).", "Together these used 3.5 vCPU-hours."]}}